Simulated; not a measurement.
{"formula": "Ca4Pd3Au", "space_group": "Pmm2", "property": "relaxed structure and formation energy", "method": {"name": "r²SCAN", "program": "dft", "known_error": "On alloys and other crystals with few anions or none in our tests, it missed measured formation enthalpies by 0.05 eV per atom and volumes by 1.5% on average. Its competing phases and elements may have used one too. Put on one zero, their energies agreed within 0.13 meV per atom in nine of ten, but about one magnetic run in fifty ended in another state."}, "notes": ["A learned potential took the relaxation's first steps, and DFT finished it. No distortion of lower symmetry was looked for, except any that an order of spins or orbitals brings, so the crystal may be unstable against one.", "The values with spin–orbit coupling rest on a further run, with no atom moved. All the others leave it out.", "The hull is built from a list of measured and predicted phases of these elements, in the same method. Most of those were relaxed by a learned potential and then loosely by DFT, which in a few left the potential's cell as it was.", "In our tests the cohesive energies of 22 transition metals missed by 0.4 eV per atom on average, and a compound carries its elements' errors in proportion.", "The states at the Fermi level are averaged over about 0.1 eV.", "A label such as Ca1 counts that element's sites, in the structure's order.", "The formation energy is relative to fcc Ca, fcc Pd (ferromagnetic in r²SCAN, unlike the real metal; the moments lower that metal by about 10 meV per Pd atom) and fcc Au."], "caution": "Some of these results are doubtful; see the notes after them.", "values": {"formation_energy_eV_per_atom": -0.731, "energy_above_hull_meV_per_atom": 0, "cohesive_energy_eV_per_atom": 3.74, "band_gap_eV": 0.0, "states_at_fermi_level_per_eV_per_atom": 0.35, "unenhanced_sommerfeld_coefficient_mJ_per_K2_per_mol_of_atoms": 0.82, "density_g_per_cm3": 5.92, "volume_Å3_per_atom": 23.72, "magnetic_order": "none", "formation_energy_with_spin_orbit_eV_per_atom": -0.728, "band_gap_with_spin_orbit_eV": 0.0, "states_at_fermi_level_with_spin_orbit_per_eV_per_atom": 0.36, "dimensions_of_bonding": 3, "is_polar": true, "nearest_neighbours_Å": {"Pd–Pd": 2.77, "Pd–Au": 2.79, "Ca–Pd": 3.0}, "neighbours": {"Ca1": "3 Pd (1 at 3.03 and 2 at 3.11 Å), 4 Au at 3.05 Å and 6 Ca (4 at 3.82 and 2 at 3.84 Å)", "Ca2": "5 Pd (1 at 3.00 and 4 at 3.06 Å), 2 Au at 3.13 Å and 6 Ca (4 at 3.78 and 2 at 3.84 Å)", "Ca3": "7 Pd (4 at 3.04, 2 at 3.05 and 1 at 3.08 Å) and 6 Ca (2 at 3.68 and 4 at 3.78 Å)", "Ca4": "6 Pd at 3.03 Å, 1 Au at 3.12 Å and 6 Ca (2 at 3.68 and 4 at 3.82 Å)", "Pd1 and Pd2": "2 Pd at 2.77 Å and 7 Ca at 3.00 to 3.05 Å", "Pd3": "2 Au at 2.79 Å and 7 Ca (4 at 3.06, 1 at 3.08 and 2 at 3.11 Å)", "Au": "2 Pd at 2.79 Å and 7 Ca (4 at 3.05, 1 at 3.12 and 2 at 3.13 Å)"}, "shortest_distances_of_other_pairs_Å": {"Au–Au": 3.96}, "lowest_mixture_of_other_formulas": [{"formula": "CaPd", "space_group": "Cmcm", "share_of_atoms": 0.5, "formation_energy_eV_per_atom": -0.67, "structure_is_by_analogy": true}, {"formula": "Ca2PdAu", "space_group": "P2_1/m", "share_of_atoms": 0.5, "formation_energy_eV_per_atom": -0.785, "structure_is_from": "Alexandria"}], "energy_above_that_mixture_meV_per_atom": -3}, "structure": {"cell": {"a": 3.957, "b": 4.426, "c": 10.836}, "sites": [["Ca", "1a", 0, 0, 0], ["Ca", "1b", 0, 0.5, 0.2892], ["Ca", "1c", 0.5, 0, 0.5057], ["Ca", "1d", 0.5, 0.5, 0.7775], ["Pd", "1a", 0, 0, 0.7202], ["Pd", "1b", 0, 0.5, 0.5661], ["Pd", "1c", 0.5, 0, 0.2215], ["Au", "1d", 0.5, 0.5, 0.0653]], "relaxed_in": "r²SCAN", "before_relaxation": {"source": "a guess, made by putting other elements into another crystal's structure, and relaxing or resizing it with learned potentials", "space_group": "Pmm2", "cell": {"a": 3.933, "b": 4.474, "c": 10.818}, "sites": [["Ca", "1a", 0, 0, 0], ["Ca", "1b", 0, 0.5, 0.2875], ["Ca", "1c", 0.5, 0, 0.5056], ["Ca", "1d", 0.5, 0.5, 0.7772], ["Pd", "1a", 0, 0, 0.7198], ["Pd", "1b", 0, 0.5, 0.5665], ["Pd", "1c", 0.5, 0, 0.2206], ["Au", "1d", 0.5, 0.5, 0.0644]]}}, "notes_on_the_results": {"notes": ["Learned potentials relaxed some other structures of this formula and put them higher, and DFT didn't calculate them, so one may still be lower. The nearest is in space group P4/mmm, and is estimated to lie about 20 meV per atom higher.", "The relaxed crystal is itself among the listed phases, one built by analogy with a form of Ca₄Pd₃Cu.", "No lower state came from starting with parallel spins."]}, "run_times": {"relaxation_and_ground_state": ["The learned potential PET-MAD, first guess at the structure, which DFT may not use (8 atoms): 16 s on 4 vCPUs (Intel Xeon).", "r²SCAN single point, 5 runs (8 atoms): from 23 s (168 k-points, light settings) to 47 s (432 k-points) on 4 vCPUs (AMD EPYC), summing to 2.7 min.", "r²SCAN relaxation (8 atoms, 210 k-points, 4 steps): 14 s on 16 vCPUs (AMD EPYC).", "r²SCAN single point with band energies (8 atoms, 240 k-points, bands at 216 k-points): 19 s on 16 vCPUs (AMD EPYC).", "r²SCAN single point with density of states (8 atoms, 120 k-points, 960-point k-mesh for the density of states): 15 s on 16 vCPUs (AMD EPYC).", "r²SCAN+SOC single point with density of states (8 atoms, 120 k-points, 960-point k-mesh for the density of states): 72 s on 16 vCPUs (AMD EPYC).", "Together these used 44 vCPU-minutes."]}}